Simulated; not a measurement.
{"formula": "Sc2ZnAl5", "space_group": "Pbam", "property": "orbital make-up of the electronic states", "method": {"name": "r²SCAN, with Löwdin's projections of the states", "program": "our DFT code", "known_error": "In our tests on 61 crystals, our DFT code and VASP agreed within 0.05 eV on a centre and 1 point on a share nine times in ten, but another choice of orbitals often changes a share by 10 to 60% of itself, and typically moves a centre by 0.1 eV, or by 0.3 for an early metal's d and 0.7 for a metal's p."}, "notes": ["Our DFT code projects the states on free atoms' orbitals, made orthogonal by Löwdin's method, and our own script averages over energy, so counts and shares are approximate.", "A shell's centre is the mean energy of the middle 80% of its filled states, over all its element's atoms, and its marks are the means around their 10% and 90% points. Its count includes its share of the bonds, so a formally empty shell has one too.", "In our tests against measurement (in arXiv:1505.05245 and arXiv:2007.11150), r²SCAN put the d states of Zn and Cd 1.6 to 3.2 eV too high.", "Energies are from the Fermi level, and states are counted down to −17 eV. A shell may have gaps between its marks, so its centre is a mean and needn't be a level. Weight in a distant band can pull a mark far out, and the centre too.", "Densities of states are of both spins, and are converged to about 5%, except beside narrow peaks and in dips. Those at the Fermi level are averaged over about 0.1 eV, so beside a steep edge they take in its tail.", "The rest of the states lies in shells that aren't named, such as most elements' outer s, or in no orbital, as between the atoms. Most metals' empty p shells aren't projected on, so their neighbours' counts and shares take in part of that weight.", "The d shell of Sc is wide enough to take in part of the neighbours' states, so its weight in the filled states and at the Fermi level can be too high."], "structure": {"cell": {"a": 5.76, "b": 11.512, "c": 4.077}, "sites": [["Sc", "4g", 0.2465, 0.3736, 0], ["Zn", "2b", 0, 0, 0.5], ["Al", "2d", 0, 0.5, 0.5], ["Al", "4g", 0.2459, 0.1233, 0], ["Al", "4h", 0.0013, 0.7515, 0.5]], "relaxed_in": "r²SCAN", "starting_structure": "a guess, made by putting other elements into another crystal's structure, and relaxing or resizing it with learned potentials"}, "values": {"filled_shells": {"Sc 3d": {"electrons_per_atom": 2.3, "centre_eV": -1.97, "lower_mark_eV": -5.2, "upper_mark_eV": -0.4}, "Zn 3d": {"electrons_per_atom": 9.9, "centre_eV": -7.58, "lower_mark_eV": -7.7, "upper_mark_eV": -7.4}, "Al 3p": {"electrons_per_atom": 2.3, "centre_eV": -3.47, "lower_mark_eV": -7.5, "upper_mark_eV": -1.0}}, "states_at_the_fermi_level_per_eV_per_atom": 0.3, "mean_states_per_eV_per_atom_in_ranges_from_the_fermi_level": {"−1.5 to 0 eV": 0.41, "−0.3 to 0 eV": 0.31, "0 to 0.3 eV": 0.31, "0 to 1.5 eV": 0.39}, "shares_at_the_fermi_level_percent": {"Sc 3d": 48, "Al 3p": 38, "the rest": 13}, "states_at_the_fermi_level_per_eV_per_atom_of_its_element": {"Sc 3d": 0.58, "Zn 3d": 0.012, "Al 3p": 0.18}}, "ground_state": {"method": "r²SCAN", "program": "our DFT code", "energy_above_hull_meV_per_atom": 0, "magnetic_order": "none"}, "notes_on_the_results": {"notes": ["Within 1.5 eV of the Fermi level the density of states, per eV and atom and averaged over about 0.1 eV, is highest (0.70) at +1.45 eV. Within 1.5 eV of the Fermi level it is lowest (0.27) at +0.70 eV."]}, "run_times": {"this_property": ["Our DFT code, r²SCAN single point with density of states (16 atoms, 162 k-points, 1,152-point k-mesh for the density of states): 33 s on 16 vCPUs (AMD EPYC)."]}}